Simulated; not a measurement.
{"formula": "BaZnO2", "space_group": "P3_121", "property": "elastic stiffness", "method": {"name": "r²SCAN, from the stresses under strains of about 1% with the atoms relaxed, at 0 K", "program": "dft", "known_error": "In our tests of r²SCAN on semiconductors and insulators without moments, the bulk modulus was typically 6% from the measured one (167 crystals), and the shear modulus 4%, mostly too high (57)."}, "notes": ["The constants are the independent ones, in Voigt's notation, with x along a and y in the plane of a and b.", "The first three moduli are a polycrystal's, as Hill's means of Reuss's and Voigt's bounds, and they give the sound speeds and the Debye temperature. The hydrostatic bulk modulus is a single crystal's, in the limit of zero pressure. The minimum conductivity is Cahill's estimate of what vibrations alone would carry in the same solid fully disordered, at high temperature, and isn't the crystal's.", "An elastically stable crystal can still have unstable vibrations.", "The remaining notes are on the crystal's structure and ground state.", "The gap in r²SCAN is typically 20 to 30% too narrow, by our tests."], "values": {"bulk_modulus_GPa": 93.0, "shear_modulus_GPa": 36.4, "young_modulus_GPa": 96.5, "poisson_ratio": 0.33, "elastically_stable": true, "elastic_constants_GPa": {"C11": 139, "C12": 74.5, "C13": 69.1, "C33": 134, "C44": 42.2, "C14": -0.7}, "density_g_per_cm3": 5.8, "hydrostatic_bulk_modulus_GPa": 92.9, "bulk_modulus_bounds_GPa": [92.9, 93.1], "shear_modulus_bounds_GPa": [36.1, 36.6], "universal_anisotropy_index": 0.08, "bulk_over_shear_modulus": 2.56, "young_moduli_along_x_y_z_GPa": [88.8, 88.8, 89.8], "linear_compressibilities_along_x_y_z_per_TPa": [3.41, 3.41, 3.93], "longitudinal_sound_speed_km_per_s": 4.94, "transverse_sound_speed_km_per_s": 2.5, "mean_sound_speed_km_per_s": 2.81, "debye_temperature_K": 326, "minimum_lattice_thermal_conductivity_W_per_m_K": 0.84}, "structure": {"cell": {"a": 5.881, "c": 6.729}, "sites": [["Ba", "3a", 0.346, 0, "1/3"], ["Zn", "3b", 0.4162, 0, "5/6"], ["O", "6c", 0.1272, 0.7036, 0.9593]], "relaxed_in": "r²SCAN", "starting_structure": "a measured one from the Crystallography Open Database"}, "ground_state": {"method": "r²SCAN", "program": "dft", "energy_above_hull_meV_per_atom": 0, "magnetic_order": "none"}, "run_times": {"this_property": ["r²SCAN relaxation in a fixed cell for the elastic constants, 4 runs (12 atoms, 5×5×5 k-mesh): from 23 s to 51 s (both of those: 6 steps) on 16 vCPUs (AMD EPYC), summing to 2.1 min.", "r²SCAN relaxation in a fixed cell for the elastic constants (12 atoms, 5×5×5 k-mesh, 4 steps): 56 s on 4 vCPUs (Intel Xeon).", "Together these used 37 vCPU-minutes."]}}